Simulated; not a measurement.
{"formula": "Cu6Zn3As4S12", "space_group": "R3", "property": "point defect", "of": {"defect": "Zn on Cu's site", "site": ["Cu", "9b", 0.037, 0.592, 0]}, "method": {"name": "HSE06 supercell at one k-point, with the atoms held where r²SCAN left them after a search in PBEsol, and corrected for its size", "program": "VASP 6.6.1, with our DFT code for the band gap and the permittivities, and pydefect 0.10.1 for the correction", "known_error": "This sort of defect wasn't checked systematically, but donors' levels deeper than 0.1 eV were 0.3 eV from measured ones on average, and anion vacancies' 0.5 eV."}, "notes": ["Charges from +1 to −1 were calculated, in a supercell of 50 atoms whose images lie 9.9 Å apart. There, at one mean-value k-point, away from Γ, VASP relaxed twelve defect structures with PBEsol, and then, with r²SCAN, the best at each charge that the defect held. A relaxation stops, often at its first step in the second functional, once it is predicted to gain under 4 meV more in the first or 8 meV in the second, and that gain is counted. One that runs out of steps may have up to 50 meV left. The size correction (after Kumagai and Oba) uses a static permittivity of 12.1 to 12.3 by axis. Of two sites it is on the one that is lowest at a charge of +1, by 0.02 eV in PBEsol. Its other charges were started only there, and on another site its levels may differ.", "Only the nearest neighbours are listed, so longer bonds may be left out.", "The remaining notes are on the crystal's structure and ground state.", "r²SCAN puts Cu's and Ag's filled d levels too high, so such a compound's gap is typically 0.6 to 1.1 eV too narrow, and can close."], "values": {"host_band_gap_eV": 1.64, "stable_charges": [1, -1], "transition_levels": [{"charges": "+1/-1", "above_valence_band_eV": 1.01, "below_conduction_band_eV": 0.62}]}, "structure": {"cell": {"a": 13.43, "c": 9.141}, "sites": [["Cu", "9b", 0.037, 0.592, 0], ["Cu", "9b", 0.0526, 0.1674, 0.6776], ["Zn", "9b", 0.1067, 0.3584, 0.9963], ["As", "3a", 0, 0, 0.3121], ["As", "9b", 0.1629, 0.1168, 0.9969], ["S", "9b", 0.0311, 0.5977, 0.7501], ["S", "9b", 0.0453, 0.1694, 0.4274], ["S", "9b", 0.1052, 0.3551, 0.7393], ["S", "9b", 0.1921, 0.1317, 0.7541]], "relaxed_in": "r²SCAN", "starting_structure": "a calculated one from the Materials Cloud three-dimensional crystals database, as copied in the data set Massive Atomic Diversity"}, "ground_state": {"method": "r²SCAN", "program": "our DFT code", "energy_above_hull_meV_per_atom": 32, "magnetic_order": "none"}, "notes_on_the_results": {"notes": ["VASP then ran HSE06 on three of the defect's structures and on the perfect cell, with the atoms held. Those are the states that were stable in r²SCAN or might become so, and the hybrid hasn't tested any other charge. The valence-band top is the perfect cell's highest level, moved by r²SCAN's step from its k-point to the true top, and the gap of 1.6 eV is HSE06's by our DFT code.", "As the Fermi level rises through the gap, the defect's charge goes from +1 to −1. (+1/−1) lies 1.01 eV above the valence-band top and 0.62 eV below the conduction-band bottom. It takes more than one electron at once (negative U), and there the charge 0 lies 0.11 eV higher.", "Counting from the valence-band top, the study from r²SCAN's energies, in the same gap, has (+1/−1) at 0.98 eV.", "At a charge of +1, it has 4 S at 2.33 to 2.36 Å, where Cu had 4 S at 2.29 Å. At a charge of −1, it has 4 S at 2.21 to 2.37 Å, where Cu had 4 S at 2.29 Å."]}, "run_times": {"this_property": ["Our DFT code, r²SCAN single point (25 atoms, 3×3×3 k-mesh): 21 s on 4 vCPUs (AMD EPYC).", "Our DFT code, HSE06 single point with band energies (25 atoms, 28 k-points, bands at 2 k-points): 4.5 min on 16 vCPUs (AMD EPYC).", "Our DFT code, r²SCAN single point with band energies (25 atoms, 54 k-points, bands at 4 k-points): 17 s on 16 vCPUs (AMD EPYC).", "Our DFT code, r²SCAN DFPT Γ-point phonons, permittivity and Born charges with their ground state (25 atoms, 4×4×4 k-mesh, further k-points of its own for the field's response): 6.5 min on 16 vCPUs (AMD EPYC).", "pydefect, finite-size charge corrections, 13 runs: 2 to 3 s each on 4 vCPUs (AMD EPYC), summing to 28 s.", "Its runs, timed or not, include those on the perfect crystal, and the semilocal search for the defect's structures."]}}